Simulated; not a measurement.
{"formula": "Sc3Ni4Si4", "space_group": "Immm", "property": "surface energy and work function", "of": {"face": "(0 0 1)", "terminations": ["Sc, with 2 Ni at 0.64 Å beneath it as cut", "ScSi2, with Sc at 1.59 Å beneath it as cut"]}, "method": {"name": "r²SCAN on a slab", "program": "dft", "known_error": "In our r²SCAN tests, work functions were 0.2 eV too low on average and up to 0.7 (37 faces of 16 crystals), and five elements' mean surface energies within 21% of measurement; compounds' are untested."}, "notes": ["The slab has no spin, so any moment that Ni would take up at the face is left out.", "The surface stress is rough: in our test on one face of a metal, it went from 0.8 to 1.9 N/m with the mesh and the thickness.", "The cut breaks 20.3 Sc–Si (2.77 Å), 16.2 Sc–Ni (3.20 Å), 12.2 Sc–Sc (3.17 to 3.59 Å) and 8.1 Ni–Si (2.35 Å) bonds per nm², for the two new faces together.", "The slab's two sides differ, so its energy and stress are their means, and any pair of numbers is in the order of the terminations.", "The slab is bare and stoichiometric. A learned potential (PET-OMat) chose its cut and starting positions, from which r²SCAN relaxed it, with its middle held. A reconstruction may have been missed, and no other thickness was tried."], "structure": {"cell": {"a": 3.831, "b": 6.436, "c": 12.578}, "sites": [["Sc", "2a", 0, 0, 0], ["Sc", "4j", 0.5, 0, 0.3739], ["Ni", "8l", 0, 0.3036, 0.3229], ["Si", "4h", 0, 0.1895, 0.5], ["Si", "4i", 0, 0, 0.2199]], "relaxed_in": "r²SCAN", "starting_structure": "a calculated one from the Materials Project", "slab": {"atoms": 22, "thickness_A": 12.6, "surface_cell": {"a": 3.83, "b": 6.44, "gamma": 90.0}}}, "values": {"mean_surface_energy_J_per_m2": 1.77, "work_function_eV": [3.22, 4.4], "mean_tensile_surface_stress_averaged_over_directions_N_per_m": 1.7, "outer_atoms_move_out_from_slab_middle_A": [{"Sc": -0.09}, {"Sc": -0.07, "Si": 0.01}]}, "ground_state": {"method": "r²SCAN", "program": "dft", "energy_above_hull_meV_per_atom": 0, "magnetic_order": "none"}, "run_times": {"this_property": ["The learned potential PET-OMat, first guess at the structure, which DFT may not use (11 atoms): 8 s on 4 vCPUs (Intel Xeon).", "The learned potential PET-OMat, screening and relaxations of candidate slabs, 3 runs (at most 112 atoms): from 23 s (1 face) to 4.4 min (13 faces) on 16 vCPUs (AMD EPYC), summing to 5.7 min.", "r²SCAN relaxation in a fixed cell, 3 runs (cell with vacuum, 5 steps): from 41 s (22 atoms, 60 k-points) to 77 s (55 atoms, 20 k-points) on 16 vCPUs (Intel Xeon), summing to 3.0 min.", "r²SCAN single point, 6 runs: from 36 s (11 atoms, 1,485 k-points) to 2.0 min (55 atoms, 48 k-points, cell with vacuum) on 16 vCPUs (Intel Xeon), summing to 7.2 min.", "Together these used 4.2 vCPU-hours.", "These runs were for 3 cuts of its faces together."]}}